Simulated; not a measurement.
{"material": "amorphous B₆₀H₃₃C₇ at 1.481 g/cm³", "nominal_atomic_percent": {"B": 60.0, "C": 7.0, "H": 33.0}, "how_its_cells_were_made": "Learned potentials (NEPs) cooled 6 melts of about 130 atoms (starting temperature 2200 to 2400 K) at 4.7 to 21 K/ps, at the stated density. Of several coolings of each, the amorphous one of lowest energy was annealed by the learned potential PET-MAD. The amorphous ones were 6 from NEP89. VASP, in r²SCAN+rVV10 without spin, then relaxed each glass's atoms at 0 K. Springs hindered gas molecules from forming while it was hot. The density is an input. So fast a quench leaves far more dangling bonds than a real film has, and the composition may really crystallise or unmix.", "caution": "Some of these results are doubtful; see the notes after them.", "remarks": ["Some of these results are doubtful; see the notes after them."], "cell": "Number 1 of 3. One cell's values scatter about the glass's.", "atoms_in_the_cell": {"B": 79, "C": 9, "H": 43}, "structure": {"method": "A learned potential's quench, last relaxed in r²SCAN+rVV10 by our DFT code.", "cubic_cell_side_angstrom": 10.408, "positions_angstrom": {"B": [[2.95, 8.76, 10.01], [1.58, 7.32, 2.91], [0.67, 7.74, 8.3], [7.89, 7.75, 2.71], [10.33, 1.0, 6.91], [0.92, 9.99, 3.54], [1.63, 1.1, 6.09], [1.3, 7.83, 10.01], [2.07, 2.69, 5.64], [5.31, 0.83, 8.61], [1.37, 7.35, 4.86], [8.43, 4.71, 4.76], [8.44, 4.28, 6.59], [0.78, 0.4, 0.06], [6.19, 0.18, 5.39], [1.3, 2.71, 8.65], [9.08, 7.05, 6.39], [1.79, 9.3, 0.7], [3.61, 9.33, 4.97], [7.93, 2.01, 8.42], [6.93, 0.53, 8.14], [1.67, 8.93, 7.37], [5.12, 2.44, 9.27], [10.23, 9.38, 7.96], [9.73, 10.04, 9.71], [5.54, 8.59, 7.42], [0.2, 0.72, 8.63], [5.43, 0.91, 6.89], [7.23, 9.18, 7.63], [4.84, 9.79, 6.13], [7.9, 5.82, 6.0], [8.7, 8.71, 7.01], [7.77, 10.16, 6.2], [2.88, 6.63, 4.0], [0.14, 8.22, 3.59], [6.63, 1.55, 9.59], [10.34, 6.46, 7.45], [9.42, 3.39, 5.25], [7.31, 1.45, 6.74], [3.09, 7.59, 5.43], [0.78, 8.89, 2.1], [1.23, 4.5, 8.59], [0.19, 9.15, 0.46], [1.71, 3.59, 7.07], [2.65, 2.11, 7.26], [9.95, 3.41, 6.92], [9.23, 6.26, 4.74], [8.23, 7.78, 4.9], [0.67, 3.73, 5.64], [0.52, 9.23, 5.05], [8.6, 5.9, 7.64], [7.06, 3.1, 7.33], [5.43, 3.54, 7.9], [4.27, 7.74, 4.07], [1.81, 1.14, 9.06], [3.38, 7.5, 2.6], [2.82, 10.29, 3.54], [1.5, 0.25, 7.57], [4.46, 9.87, 7.93], [6.37, 9.0, 6.0], [6.73, 3.23, 9.1], [5.61, 2.58, 6.41], [2.9, 9.64, 8.46], [8.84, 1.03, 5.82], [9.87, 4.8, 8.08], [10.2, 4.79, 4.45], [9.94, 8.31, 9.48], [9.64, 9.86, 6.09], [10.34, 3.56, 9.3], [9.68, 2.15, 8.14], [1.94, 10.24, 5.0], [2.36, 7.92, 8.57], [0.7, 4.95, 6.94], [4.38, 2.14, 7.63], [0.35, 6.23, 5.67], [3.97, 9.13, 3.03], [2.43, 8.95, 2.29], [2.66, 0.16, 10.12], [5.95, 9.55, 8.82]], "C": [[9.11, 7.53, 3.68], [1.94, 8.72, 5.79], [2.65, 3.59, 1.77], [5.86, 7.5, 4.0], [6.54, 6.88, 2.78], [7.09, 4.33, 10.19], [9.03, 2.0, 4.61], [7.79, 9.07, 1.88], [6.72, 8.01, 4.92]], "H": [[1.3, 6.81, 0.22], [6.42, 5.19, 10.12], [7.18, 4.14, 6.68], [8.54, 9.83, 2.09], [2.56, 4.58, 1.33], [7.59, 4.36, 4.01], [6.16, 0.65, 4.31], [6.74, 6.0, 6.04], [10.05, 3.46, 0.04], [5.93, 7.02, 1.89], [8.13, 2.07, 4.0], [7.84, 8.83, 0.82], [8.66, 0.03, 9.97], [0.52, 1.24, 0.86], [0.2, 4.78, 3.34], [3.05, 0.99, 3.15], [6.94, 3.89, 0.77], [8.11, 4.7, 10.16], [0.34, 0.54, 3.15], [9.0, 7.6, 9.64], [5.42, 2.99, 5.31], [3.07, 7.01, 8.29], [1.99, 5.14, 9.23], [2.47, 2.83, 1.02], [6.11, 9.15, 9.92], [9.86, 1.69, 3.97], [6.86, 1.13, 0.27], [3.78, 6.91, 1.66], [6.8, 9.51, 2.02], [2.96, 5.44, 4.03], [1.93, 3.48, 2.58], [2.93, 2.91, 4.85], [5.04, 4.66, 7.82], [3.66, 3.47, 2.17], [3.47, 7.01, 6.38], [7.79, 6.23, 8.44], [3.99, 8.36, 10.4], [6.66, 5.8, 2.91], [1.19, 6.4, 2.26], [4.87, 9.59, 2.41], [5.23, 7.45, 7.51], [3.52, 0.67, 0.36], [4.4, 2.77, 10.16]]}}, "density": {"method": "It's an input.", "g_per_cm3": 1.48}, "pressure": {"method": "The static pressure at that density, in r²SCAN+rVV10 by our DFT code.", "known_error": "It was within 1.5 GPa of VASP's in 19 films. It depends on the quench, and isn't a prediction of a deposited film's stress.", "gpa": -0.6}, "thermal_conductivity": {"method": "Calculated by the harmonic theory of Allen and Feldman, in r²SCAN+rVV10 without spin, by our plane-wave PAW DFT code. That relaxed the cell's atoms again at its volume, to 0.003 eV/Å, and found its force constants by perturbation theory, at 500 eV and the k-point (¼, ¼, ¼). They were interpolated to 4×4×4 wavevectors, with the long-ranged forces of the Born charges. A mode's diffusivity sums its couplings to the others by the heat flux, and we gave that sum's delta function a Gaussian's standard deviation of 1.9 meV, which is four spacings of the lower half of the modes. The modes have Bose–Einstein statistics, and the structure is frozen at every temperature. Anharmonicity, the long free paths of sound waves, any electrons' heat and a film's interfaces are left out.", "known_error": "It failed its check, and can read far too low. For 17 films of silicon nitride, silicon and carbon at room temperature, it gave a median 0.7 of the measured value, and 0.4 to 1.0 for eight in ten. It told them apart no better than one constant does. Hydrogenated silicon came out at a third of the measured value, and a bulk diamond-like carbon at under a tenth. Three carbon films read 0.8 to 1.5 at room temperature, and 0.4 to 0.9 at 100 K.", "cautions": ["Some of these results are doubtful; see the notes after them."], "at_300_k_w_per_m_k": 0.638, "along_x_y_and_z_at_300_k_w_per_m_k": [0.827, 0.619, 0.468], "by_temperature_w_per_m_k": {"100 K": 0.258, "150 K": 0.383, "200 K": 0.487, "250 K": 0.571, "300 K": 0.638, "400 K": 0.731, "500 K": 0.789, "600 K": 0.825}, "notes_on_the_results": {"cautions": ["In this cell, halving or doubling the Gaussian changes the value at 100 K by 17%."]}}, "dielectric_response": {"method": "Perturbation theory in r²SCAN+rVV10 by our DFT code, on a shifted 2×2×2 mesh, with the ions' part from the harmonic modes at Γ. One soft mode can dominate that part in a cell.", "known_error": "These weren't checked against measurements, and defect levels in a quenched cell's gap can inflate them. In 16 cells the electronic constant was a median 7% above that of a method in VASP, and the static one 11%.", "electronic_dielectric_constant": 6.45, "static_dielectric_constant": 7.81, "mean_born_charges_e": {"B": 0.14, "C": -0.7, "H": -0.11}}, "notes_on_the_results": {"caution": ["Some or all of this glass's cells have partly unmixed, into domains about as wide as a cell. So the values can depend on the cell's size, and needn't be a uniform glass's."], "remarks": ["At this density 3 of the 6 melts ended with a large hole, or with no network that runs through the cell in all three directions, and are left out.", "The cells together hold free molecules, which a real film might lose: 6 CH4."]}, "run_times": ["r²SCAN+rVV10 relaxation, perturbation theory with a field and Allen–Feldman sums in our DFT code (131 atoms): 609 s on 16 vCPUs (AMD EPYC)."]}